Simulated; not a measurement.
{"series": "Permittivity and gap: perovskite SrTiO₃ with 1 M for Ti and 1 F for O in 4 formula units, in the lowest arrangement found, stress-free", "what_changes": "M", "about": "These values are gathered from the members' own records, and the series may have further members that aren't given here. A pair of members is compared in the methods that have both. The methods disagree on it if two put it in opposite orders, each by more than any stated margin, and it's otherwise too close to tell if one is within that margin. Signs are counted likewise. A percentage is null where the mean size is within the margin. Agreement between methods doesn't show that they're right.", "quantities": [{"quantity": "1000 over the mean static permittivity", "methods_and_checks": ["DFT in VASP at 0 K, in small ordered cells, from structures that the learned potential PET-MAD proposed. Each functional has its own relaxations. A ferroelectric cell's permittivity is that of one frozen domain. So a dopant or strain that makes it more polar can lower it here, and yet raise it at room temperature, by bringing the Curie point nearer. No such permittivity has a check against measurements. Of the checks against measurements that bear on such cells, r²SCAN+rVV10 passed 2 and missed 3, as the members' records say. It missed the check of changes with doping and alloying. A doped cell is one arrangement in one shape of cell, either of which can decide the sign of a change. Undoped SrTiO₃ is slightly ferroelectric here in r²SCAN+rVV10 and PBEsol, but not in the LDA, so a change that undoes this can raise its permittivity. The real crystal isn't polar even when cold, because of its ions' quantum motion, which is left out here."], "members": [{"member": "Al", "note": "By formal charges, its ions' shifts give a polarisation in µC/cm² of 10 in r²SCAN+rVV10, 10.7 in PBEsol and 8.3 in the LDA. Its own record lists a doubt.", "r²SCAN+rVV10": 11.3, "PBEsol": 8.1, "LDA": 12.0}, {"member": "Ga", "note": "By formal charges, its ions' shifts give a polarisation in µC/cm² of 9.4 in r²SCAN+rVV10, 10.7 in PBEsol and 7.4 in the LDA. Its own record lists a doubt.", "r²SCAN+rVV10": 13.2, "PBEsol": 13.1, "LDA": 13.1}, {"member": "In", "note": "By formal charges, its ions' shifts give a polarisation in µC/cm² of 7.5 in r²SCAN+rVV10, 9.7 in PBEsol and 6.3 in the LDA. Its own record lists a doubt.", "r²SCAN+rVV10": 14.9, "PBEsol": 16.0, "LDA": 13.9}, {"member": "Sc", "note": "By formal charges, its ions' shifts give a polarisation in µC/cm² of 4.6 in r²SCAN+rVV10, 5.5 in PBEsol and 1.1 in the LDA. Its own record lists a doubt.", "r²SCAN+rVV10": 9.7, "PBEsol": 10.2, "LDA": 2.9}, {"member": "Y", "note": "By formal charges, its ions' shifts give a polarisation in µC/cm² of 12.6 in r²SCAN+rVV10, 14.2 in PBEsol and 11.9 in the LDA. Its own record lists a doubt.", "r²SCAN+rVV10": 16.7, "PBEsol": 20.6, "LDA": 18.2}], "agreement": {"margin": 0.4, "all methods": {"on_each_member's_sign": {"agree": 5, "disagree": 0}, "on_each_pair's_order": {"agree": 9, "disagree": 1}}, "PBEsol against r²SCAN+rVV10": {"on_each_member's_sign": {"agree": 5, "disagree": 0}, "on_each_pair's_order": {"agree": 9, "disagree": 1}, "mean_difference": 0.44, "mean_absolute_difference_as_percent_of_the_mean_size": 13.4, "mean_absolute_difference_in_changes_between_members_as_percent_of_their_mean_size": 87.5}, "LDA against r²SCAN+rVV10": {"on_each_member's_sign": {"agree": 5, "disagree": 0}, "on_each_pair's_order": {"agree": 10, "disagree": 0}, "mean_difference": -1.14, "mean_absolute_difference_as_percent_of_the_mean_size": 15.3, "mean_absolute_difference_in_changes_between_members_as_percent_of_their_mean_size": 104.0}}}, {"quantity": "the permittivity between fields of ±1 MV/cm along the most polarisable axis", "methods_and_checks": ["DFT in VASP at 0 K, in small ordered cells, from structures that the learned potential PET-MAD proposed. Each functional has its own relaxations. Of the checks against measurements that bear on such cells, r²SCAN+rVV10 passed none and missed 1, as the members' records say. A doped cell is one arrangement in one shape of cell, either of which can decide the sign of a change."], "members": [{"member": "Al", "note": "Its own record lists a doubt.", "r²SCAN+rVV10": 83.5, "PBEsol": 99.9, "LDA": 78.4}, {"member": "Ga", "note": "Its own record lists a doubt.", "r²SCAN+rVV10": 75.2, "PBEsol": 78.3, "LDA": 64.7}, {"member": "In", "note": "Its own record lists a doubt.", "r²SCAN+rVV10": 86.8, "PBEsol": 89.6, "LDA": 80.3}, {"member": "Sc", "note": "Its own record lists a doubt.", "r²SCAN+rVV10": 101.0, "PBEsol": 109.0, "LDA": 92.6}, {"member": "Y", "note": "Its own record lists a doubt.", "r²SCAN+rVV10": 104.0, "PBEsol": 106.0, "LDA": 96.8}], "agreement": {"margin": 2.9, "all methods": {"on_each_member's_sign": {"agree": 5, "disagree": 0}, "on_each_pair's_order": {"agree": 8, "disagree": 2}}, "PBEsol against r²SCAN+rVV10": {"on_each_member's_sign": {"agree": 5, "disagree": 0}, "on_each_pair's_order": {"agree": 8, "disagree": 2}, "mean_difference": 6.46, "mean_absolute_difference_as_percent_of_the_mean_size": 7.2, "mean_absolute_difference_in_changes_between_members_as_percent_of_their_mean_size": 45.3}, "LDA against r²SCAN+rVV10": {"on_each_member's_sign": {"agree": 5, "disagree": 0}, "on_each_pair's_order": {"agree": 9, "disagree": 0, "too_close_to_tell": 1}, "mean_difference": -7.54, "mean_absolute_difference_as_percent_of_the_mean_size": 8.4, "mean_absolute_difference_in_changes_between_members_as_percent_of_their_mean_size": 16.9}}}, {"quantity": "the gap, in eV", "methods_and_checks": ["DFT in VASP at 0 K, in small ordered cells, from structures that the learned potential PET-MAD proposed. Each functional has its own relaxations, but for the hybrids and any G₀W₀, which are on the r²SCAN+rVV10 structures. Of the checks against measurements that bear on such cells, HSE06 passed 1 and missed none, as the members' records say. A doped cell is one arrangement in one shape of cell, either of which can decide the sign of a change."], "members": [{"member": "Al", "note": "Its own record lists a doubt.", "r²SCAN+rVV10": 2.01, "PBEsol": 1.68, "LDA": 1.7, "HSE06": 3.15, "dielectric-dependent hybrid": 3.35}, {"member": "Ga", "note": "Its own record lists a doubt.", "r²SCAN+rVV10": 2.29, "PBEsol": 1.97, "LDA": 1.89, "HSE06": 3.43, "dielectric-dependent hybrid": 3.61}, {"member": "In", "note": "Its own record lists a doubt.", "r²SCAN+rVV10": 2.52, "PBEsol": 2.21, "LDA": 2.06, "HSE06": 3.67, "dielectric-dependent hybrid": 3.91}, {"member": "Sc", "note": "Its own record lists a doubt.", "r²SCAN+rVV10": 2.36, "PBEsol": 2.05, "LDA": 1.94, "HSE06": 3.49, "dielectric-dependent hybrid": 3.66}, {"member": "Y", "note": "Its own record lists a doubt.", "r²SCAN+rVV10": 2.67, "PBEsol": 2.38, "LDA": 2.23, "HSE06": 3.82, "dielectric-dependent hybrid": 4.14}], "agreement": {"margin": 0.02, "all methods": {"on_each_member's_sign": {"agree": 5, "disagree": 0}, "on_each_pair's_order": {"agree": 10, "disagree": 0}}, "PBEsol against r²SCAN+rVV10": {"on_each_member's_sign": {"agree": 5, "disagree": 0}, "on_each_pair's_order": {"agree": 10, "disagree": 0}, "mean_difference": -0.312, "mean_absolute_difference_as_percent_of_the_mean_size": 13.2, "mean_absolute_difference_in_changes_between_members_as_percent_of_their_mean_size": 5.8}, "LDA against r²SCAN+rVV10": {"on_each_member's_sign": {"agree": 5, "disagree": 0}, "on_each_pair's_order": {"agree": 10, "disagree": 0}, "mean_difference": -0.406, "mean_absolute_difference_as_percent_of_the_mean_size": 17.1, "mean_absolute_difference_in_changes_between_members_as_percent_of_their_mean_size": 21.9}, "HSE06 against r²SCAN+rVV10": {"on_each_member's_sign": {"agree": 5, "disagree": 0}, "on_each_pair's_order": {"agree": 10, "disagree": 0}, "mean_difference": 1.14, "mean_absolute_difference_as_percent_of_the_mean_size": 48.2, "mean_absolute_difference_in_changes_between_members_as_percent_of_their_mean_size": 3.2}, "dielectric-dependent hybrid against r²SCAN+rVV10": {"on_each_member's_sign": {"agree": 5, "disagree": 0}, "on_each_pair's_order": {"agree": 10, "disagree": 0}, "mean_difference": 1.36, "mean_absolute_difference_as_percent_of_the_mean_size": 57.6, "mean_absolute_difference_in_changes_between_members_as_percent_of_their_mean_size": 26.5}}}]}